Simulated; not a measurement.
{"material": "amorphous SiO₂/largely crystalline HfO₂ with an oxide layer of 50% Dy and 50% Zr, at 3.6×10¹⁴ cations/cm²", "family": "thinner and thicker dipole layers between amorphous silica and largely crystalline hafnia", "design": {"dopant": "Dy", "codopant": "Zr", "share": 50, "cations": 4}, "added_cations_1e14_per_cm2": {"Dy": 1.81, "Zr": 1.81}, "method": "Learned potentials made this structure. NEP89 quenched the two films, and PET-MAD relaxed them, and then, with every mass set to 25 u, melted the middle of the stack at 5000 K, held it at 3200 K for 4.5 ps, cooled it to 1400 K in 9 ps and then to 100 K, and relaxed it. r²SCAN in our DFT code at 500 eV (PAW, Γ point, dipole correction) then relaxed it for up to 12 steps, towards 0.12 eV/Å. Atoms tagged 0 stayed where the potentials put them, and those tagged 2 moved as one body. The undoped stacks' and crystalline oxides' values were calculated beforehand in our DFT code, with the same PAW files. A threshold shift is the vacuum step of a blank, which is the same stack with a layer of HfO₂, less this stack's. The learned potential is poor for open 4f shells, so it melted Y in place of Dy, and only the DFT relaxation tells the two apart. There Dy is trivalent, with its 4f electrons held in the core, so their levels are left out of the gap. The blank's layer has as many cations as this one. What HSE06 adds to the blank is taken from a blank with eight. No cell was tested for whether bonds still join the silica to the hafnia.", "check_against_measurements": "At this dose the method failed its check. With La, Al and Y, mean shifts from the blank were 0.165 V off, where predicting no shift gives 0.166, though the three came out in the measured order. From the stack with no layer, which wasn't the check's zero, they were 0.05 V off. The measured values were interpolated or scaled from other doses, and the other elements and quantities are unchecked at this one. Measured with Dy alone, in other stacks: about −0.25 V from a 1 nm cap, of which an unknown share reached the interface (Van Elshocht et al., Journal of Vacuum Science and Technology B 27, 209, 2009). No measured shift was compared for Zr.", "limits": "There is no silicon channel, gate metal or fixed charge, and the layer was put at the interface by hand. The potentials have no explicit long-range electrostatics. PET-MAD's energies favour large dipoles more than r²SCAN's do, so it probably exaggerates differences between layers. The slab's free faces can set its gap. The melt's height is fixed by an assumed volume for each oxide, which the added thickness mostly repeats.", "note": "This is one small glass. Its step scatters from glass to glass by 0.6 to 1.2 V, depending on the layer, so only the mean of many is a prediction. A state's shares are as our DFT code divides it among the atoms, and another division would give other shares.", "caution": "Some of these results are doubtful; see the notes after them.", "zero_of_the_shifts": "The blank only adds HfO₂ to HfO₂, which should shift nothing, yet its vacuum step lies 0.21 ± 0.05 V from that of the stack with no layer, for an unknown cause. So the zero of these shifts is unsure by about that much, and those from the blank were mostly more negative than the measured ones. This layer's mean shift is negative from the blank and positive from the stack with no layer, so the calculation doesn't show which way it moves a threshold.", "threshold_shift_of_all_cells_V": {"mean": -0.064, "standard_error": 0.065, "cells": 128, "mean_from_the_stack_with_no_layer": 0.15}, "r2SCAN": {"vacuum_step_hafnia_less_silica_eV": -0.709, "slab_gap_eV": 4.209, "highest_filled_state_shares": {"O": 0.96, "Si": 0.0, "Hf": 0.03, "Zr": 0.01, "Dy": 0.01}, "lowest_empty_state_shares": {"O": 0.47, "Si": 0.01, "Hf": 0.45, "Zr": 0.04, "Dy": 0.03}, "threshold_shift_V": -1.134, "largest_force_left_eV_per_angstrom": 0.098, "dopants": {"Dy": {"effective_coordination_number": 5.02, "oxygen_bond_angstrom": 2.251, "share_of_its_oxygens_on_Si": 0.0, "share_of_its_oxygens_on_Hf": 0.82}, "Zr": {"effective_coordination_number": 4.89, "oxygen_bond_angstrom": 2.057, "share_of_its_oxygens_on_Si": 0.0, "share_of_its_oxygens_on_Hf": 0.82}}, "Si_O_Si_bridges": 46, "oxygens_on_one_Si": 4, "O_O_bonds": 0}, "structure_from_the_learned_potentials": {"cell_angstrom": [10.5, 10.5, 28.0], "elements": "O Si O Si O O O Si Si Si Si O O O O O O O Si O O O O O O O O Si Si O O O Si Si Si Si O O O O O Si O Si Si O O Si O O O Si Si Si O O Si O O O O O O O O O O Si Si O O Si O O O Hf Hf O O O O Hf Hf O O Hf O O O Hf Hf O Hf O O O O O O Hf Hf Hf O Hf Hf O O O O O O O O O Hf Hf Hf O O O O Hf Hf O O O Hf O O Hf O Hf Hf O Hf O O O O Hf O O O O O Zr O O Dy Zr O O Dy O O", "tags": "00011100100010000111001100100010110000110000111000011111110011111011111012211122112222122111112111222211121111111112222122222211112121212212222211111111111", "positions_angstrom": [[5.39, 8.342, 5.828], [2.246, 3.444, 5.912], [2.34, 6.485, 7.896], [2.615, 8.873, 11.418], [9.085, 5.134, 10.7], [6.303, 9.005, 12.928], [1.194, 2.421, 5.195], [0.856, 8.887, 6.411], [7.805, 4.331, 10.086], [4.861, 2.137, 6.527], [2.404, 6.354, 6.267], [0.125, 1.775, 7.52], [9.591, 9.457, 10.41], [1.341, 10.381, 5.973], [5.27, 7.155, 8.144], [6.27, 3.005, 6.539], [5.158, 4.375, 8.387], [3.226, 3.726, 9.894], [1.804, 1.242, 11.167], [3.66, 5.358, 17.304], [3.773, 2.955, 5.62], [7.704, 4.504, 8.423], [9.432, 9.513, 13.104], [3.961, 4.642, 12.163], [3.962, 6.274, 5.899], [1.108, 8.76, 8.008], [2.59, 8.041, 10.026], [6.443, 4.4, 7.392], [5.823, 9.786, 6.442], [7.312, 9.922, 5.853], [7.301, 0.249, 10.194], [1.628, 7.661, 5.672], [5.575, 4.885, 12.316], [5.986, 2.082, 13.735], [0.986, 2.712, 8.5], [5.941, 8.342, 9.0], [6.418, 5.698, 6.4], [5.719, 9.681, 8.071], [0.399, 0.761, 11.846], [1.11, 8.73, 12.013], [4.353, 1.982, 8.078], [0.433, 1.247, 6.016], [5.031, 0.62, 5.969], [8.786, 10.09, 6.406], [10.348, 9.72, 11.809], [5.668, 6.471, 12.691], [5.396, 8.23, 10.52], [1.553, 7.498, 8.91], [9.752, 8.802, 6.143], [9.444, 0.815, 5.554], [1.853, 4.984, 5.577], [2.705, 3.975, 11.407], [0.136, 5.14, 10.2], [5.331, 7.992, 12.146], [8.805, 7.539, 18.642], [2.336, 2.514, 12.026], [6.819, 1.667, 10.785], [2.829, 10.481, 11.171], [0.121, 3.906, 9.147], [8.699, 10.322, 8.021], [7.564, 8.296, 9.195], [6.477, 4.796, 10.941], [6.078, 3.733, 13.41], [0.372, 6.618, 9.578], [1.522, 1.704, 9.649], [2.088, 3.343, 7.511], [1.332, 4.86, 11.296], [8.317, 9.718, 9.452], [4.532, 3.121, 9.187], [5.434, 2.328, 10.275], [7.987, 2.745, 10.441], [5.295, 6.881, 6.542], [8.846, 2.71, 16.709], [7.76, 0.615, 22.801], [7.432, 9.365, 20.988], [4.974, 6.056, 18.609], [7.537, 0.903, 16.843], [1.476, 7.912, 14.91], [10.201, 0.62, 22.75], [4.904, 9.372, 20.792], [3.526, 7.985, 18.571], [3.557, 0.957, 15.884], [1.07, 4.115, 21.277], [2.51, 4.114, 22.803], [4.951, 7.62, 22.75], [8.906, 5.865, 22.377], [6.381, 2.522, 17.26], [7.76, 4.115, 22.805], [2.183, 2.365, 20.989], [10.11, 2.4, 18.671], [7.432, 7.418, 17.003], [9.172, 0.178, 15.508], [7.6, 4.157, 17.584], [5.309, 7.911, 16.794], [2.51, 0.614, 22.803], [0.794, 0.49, 19.243], [7.503, 9.448, 17.629], [3.644, 0.289, 18.748], [7.432, 2.367, 20.99], [3.655, 5.865, 22.378], [3.656, 9.364, 22.376], [6.32, 4.117, 21.278], [4.522, 1.678, 14.281], [10.208, 5.991, 18.541], [9.424, 9.429, 18.819], [2.182, 9.365, 20.988], [3.573, 2.522, 17.133], [1.172, 6.035, 17.192], [1.403, 3.93, 15.275], [0.958, 4.127, 19.05], [5.317, 0.236, 16.677], [5.837, 4.12, 19.129], [8.829, 5.722, 16.967], [1.649, 0.763, 14.873], [4.937, 2.096, 18.641], [1.069, 0.615, 21.277], [8.906, 2.366, 22.378], [10.201, 4.121, 22.747], [10.155, 2.372, 20.793], [0.245, 9.333, 17.339], [7.761, 7.615, 22.802], [1.07, 7.616, 21.275], [8.906, 9.365, 22.377], [2.51, 7.614, 22.801], [10.154, 9.374, 20.791], [10.154, 5.874, 20.791], [5.225, 9.349, 18.338], [0.906, 2.254, 17.191], [6.174, 0.618, 19.17], [7.752, 9.719, 14.105], [2.182, 5.864, 20.988], [2.062, 9.478, 18.57], [6.32, 7.615, 21.277], [2.656, 9.613, 16.558], [6.319, 0.615, 21.276], [6.346, 5.676, 17.176], [7.433, 5.864, 20.991], [10.201, 7.62, 22.747], [0.84, 7.807, 19.235], [3.655, 2.364, 22.379], [4.905, 2.371, 20.794], [4.95, 4.119, 22.749], [4.951, 0.617, 22.749], [4.904, 5.874, 20.793], [7.047, 1.262, 14.726], [0.674, 9.546, 15.385], [6.178, 7.629, 19.169], [3.737, 8.296, 12.431], [0.056, 2.307, 15.247], [2.008, 4.116, 17.1], [8.786, 0.867, 18.541], [8.913, 4.102, 19.027], [3.002, 7.304, 16.327], [7.873, 8.165, 15.221], [6.553, 1.398, 12.353]]}, "structure_after_r2SCAN": {"cell_angstrom": [10.5, 10.5, 28.0], "elements": "O Si O Si O O O Si Si Si Si O O O O O O O Si O O O O O O O O Si Si O O O Si Si Si Si O O O O O Si O Si Si O O Si O O O Si Si Si O O Si O O O O O O O O O O Si Si O O Si O O O Hf Hf O O O O Hf Hf O O Hf O O O Hf Hf O Hf O O O O O O Hf Hf Hf O Hf Hf O O O O O O O O O Hf Hf Hf O O O O Hf Hf O O O Hf O O Hf O Hf Hf O Hf O O O O Hf O O O O O Zr O O Dy Zr O O Dy O O", "tags": "00011100100010000111001100100010110000110000111000011111110011111011111012211122112222122111112111222211121111111112222122222211112121212212222211111111111", "positions_angstrom": [[5.39, 8.342, 5.828], [2.246, 3.444, 5.912], [2.34, 6.485, 7.896], [2.534, 8.941, 11.425], [9.063, 5.157, 10.691], [6.226, 9.274, 12.838], [1.194, 2.421, 5.195], [0.856, 8.887, 6.411], [7.755, 4.406, 10.083], [4.861, 2.137, 6.527], [2.404, 6.354, 6.267], [0.125, 1.775, 7.52], [9.513, 9.602, 10.456], [1.341, 10.381, 5.973], [5.27, 7.155, 8.144], [6.27, 3.005, 6.539], [5.158, 4.375, 8.387], [3.167, 3.835, 9.816], [1.836, 1.323, 11.148], [3.295, 6.138, 17.239], [3.773, 2.955, 5.62], [7.704, 4.504, 8.423], [9.33, 9.89, 13.125], [3.91, 4.866, 12.036], [3.962, 6.274, 5.899], [1.108, 8.76, 8.008], [2.533, 8.049, 10.064], [6.443, 4.4, 7.392], [5.823, 9.786, 6.442], [7.312, 9.922, 5.853], [7.212, 0.348, 10.167], [1.628, 7.661, 5.672], [5.516, 5.13, 12.192], [5.737, 2.398, 13.636], [0.986, 2.712, 8.5], [5.941, 8.342, 9.0], [6.418, 5.698, 6.4], [5.719, 9.681, 8.071], [0.418, 0.897, 11.805], [1.012, 8.844, 11.979], [4.353, 1.982, 8.078], [0.433, 1.247, 6.016], [5.031, 0.62, 5.969], [8.786, 10.09, 6.406], [10.288, 9.891, 11.842], [5.669, 6.679, 12.627], [5.325, 8.335, 10.486], [1.553, 7.498, 8.91], [9.752, 8.802, 6.143], [9.444, 0.815, 5.554], [1.853, 4.984, 5.577], [2.682, 4.096, 11.338], [0.102, 5.167, 10.17], [5.288, 8.2, 12.122], [8.436, 8.304, 18.595], [2.391, 2.619, 11.948], [6.708, 1.741, 10.797], [2.822, 10.535, 11.165], [0.121, 3.906, 9.147], [8.699, 10.322, 8.021], [7.553, 8.341, 9.243], [6.426, 4.991, 10.833], [6.018, 3.983, 13.265], [0.332, 6.625, 9.512], [1.587, 1.718, 9.608], [2.088, 3.343, 7.511], [1.278, 4.925, 11.283], [8.26, 9.796, 9.471], [4.464, 3.155, 9.165], [5.316, 2.408, 10.323], [7.871, 2.834, 10.503], [5.295, 6.881, 6.542], [8.465, 3.454, 16.598], [7.371, 1.414, 22.727], [7.043, 10.164, 20.914], [4.602, 6.823, 18.539], [7.161, 1.642, 16.796], [1.207, 8.732, 14.805], [9.812, 1.419, 22.676], [4.514, 10.171, 20.718], [3.136, 8.782, 18.505], [3.2, 1.699, 15.797], [0.68, 4.914, 21.202], [2.12, 4.913, 22.729], [4.561, 8.419, 22.676], [8.516, 6.664, 22.302], [6.024, 3.272, 17.186], [7.371, 4.914, 22.731], [1.793, 3.164, 20.915], [9.743, 3.167, 18.605], [7.07, 8.168, 16.988], [8.93, 0.899, 15.333], [7.235, 4.913, 17.511], [4.93, 8.687, 16.74], [2.121, 1.413, 22.729], [0.421, 1.3, 19.164], [7.152, 10.21, 17.558], [3.258, 1.084, 18.705], [7.043, 3.166, 20.915], [3.265, 6.664, 22.304], [3.266, 10.163, 22.302], [5.93, 4.916, 21.204], [4.229, 2.14, 14.109], [9.849, 6.768, 18.468], [9.065, 10.193, 18.744], [1.793, 10.164, 20.914], [3.216, 3.292, 17.014], [0.815, 6.817, 17.126], [1.088, 4.705, 15.18], [0.591, 4.92, 18.973], [4.918, 1.027, 16.685], [5.462, 4.896, 19.05], [8.474, 6.482, 16.917], [1.307, 1.586, 14.816], [4.556, 2.86, 18.552], [0.68, 1.414, 21.203], [8.517, 3.165, 22.304], [9.812, 4.92, 22.673], [9.766, 3.171, 20.718], [-0.108, 10.122, 17.263], [7.371, 8.414, 22.728], [0.681, 8.414, 21.201], [8.516, 10.164, 22.303], [2.12, 8.413, 22.727], [9.765, 10.174, 20.717], [9.764, 6.673, 20.717], [4.836, 10.125, 18.293], [0.528, 3.065, 17.11], [5.808, 1.402, 19.096], [7.58, 10.281, 14.0], [1.793, 6.663, 20.914], [1.69, 10.278, 18.512], [5.93, 8.414, 21.203], [2.302, 10.42, 16.503], [5.93, 1.414, 21.202], [5.981, 6.438, 17.116], [7.043, 6.664, 20.916], [9.812, 8.419, 22.673], [0.451, 8.61, 19.158], [3.266, 3.163, 22.304], [4.515, 3.17, 20.72], [4.561, 4.918, 22.675], [4.562, 1.416, 22.675], [4.514, 6.673, 20.719], [6.701, 1.685, 14.735], [0.351, 10.344, 15.31], [5.807, 8.402, 19.092], [3.682, 8.408, 12.435], [-0.306, 3.102, 15.169], [1.646, 4.898, 17.013], [8.434, 1.636, 18.463], [8.533, 4.853, 18.957], [2.646, 8.093, 16.282], [7.627, 8.845, 15.222], [6.433, 1.521, 12.386]]}, "notes_on_the_results": {"known_limit": "Where our DFT code holds a lanthanide's 4f shell in the core, it uses pslibrary's PAW files with an added f projector. That projector was set by agreement with VASP, so a repeat in VASP isn't wholly independent. "}, "run_times": ["melt and quench of 2 cells with the learned potential PET-MAD, 64 runs (155 atoms): 1,913 to 5,503 s each on 4 vCPUs (AMD EPYC, Intel Xeon).", "r²SCAN relaxation in our DFT code, 128 runs (155 atoms): 96 to 713 s each on 16 vCPUs (AMD EPYC, Intel Xeon).", "HSE06 single point in our DFT code, 4 runs (155 atoms): 552 to 812 s each on 16 vCPUs (AMD EPYC)."]}